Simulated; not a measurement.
{"series": "H on the dangling bonds in a stack of SiO₂ on Si(111)", "what_changes": "the site", "about": "These values are gathered from the members' own records, and the series may have further members that aren't given here. A pair of members is compared in the methods that have both. The methods disagree on it if two put it in opposite orders, each by more than any stated margin, and it's otherwise too close to tell if one is within that margin. Signs are counted likewise. A percentage is null where the mean size is within the margin. Agreement between methods doesn't show that they're right.", "quantities": [{"quantity": "the binding energy against the free atoms or radicals, in eV, with the Fermi level at mid-gap in Si", "methods_and_checks": ["Plane-wave PAW DFT, with waves that fade out about a cutoff of 510 eV and end at 561, the one k-point (¼, ¼, ¼) and 0.01 eV of Gaussian smearing. The meta-GGA r²SCAN and the screened hybrid HSE06 each relaxed all the atoms, at a fixed lattice. The learned potential PET-MAD proposed the forms. Each defect is in its lowest held charge, and a group such as OH is whole unless a note says otherwise. A layer's band edges are calculated apart, in the same functional on a k-mesh, and lined up by the potential at its inner atoms. They are the bulk material's, and lack a thin layer's confinement, though a monolayer's are those of the lone sheet. A crystal's have r²SCAN's shift from spin–orbit coupling, which nothing else has, and a glass's lie in the tails of its bands. Against 10 measured activation energies of H₂'s reaction with dangling bonds and of the H's loss, with zero-point terms, HSE06 was 0.35 eV off on average (16% of their size). That missed our marks, but beat predicting no change between like cases. The others' mean misses were: HISS 0.36 eV (17%), r²SCAN 0.39 eV (18%). At the Si and Ge of a channel, its barriers counted from H₂ in the gas were on average 0.33 eV too low (21%), and its energies to free an H atom 0.48 eV too high (18%). Some of the measured barriers count from H₂ dissolved in the oxide, which could move that first error by 0.1 eV (6%) either way. Those are all in Si, SiGe, SiC or SiO₂, and no other material's, passivant's or step's energy was checked. r²SCAN's anharmonic X–H stretches were on average 2.6% from 12 measured ones, some of them on free surfaces. That failed our check, as it did no better between like cases than predicting no change. Against 10 measured levels of dangling bonds at Si and SiC under SiO₂, HSE06 was 0.58 eV off on average (28% of the gap). That failed our check, as it did no better between like cases than predicting no change. On Si its +1/0 levels were on average 0.31 eV too low (28%), and its 0/−1 levels 0.13 eV too high (12%). On SiC those of a C adatom over a second-layer C, which may not be the measured centre, were 2.01 eV too high (62%). Against 46 measured levels of main-group defects in bulk crystals, placed in the middle of such stacks' channels, HSE06 gave a value for 43, and was 0.13 eV off on average (7% of the gap). That missed our marks, but beat predicting no change between like cases. Against 24 measured levels of transition metals placed likewise, HSE06 was 0.18 eV off on average (13% of the gap). That passed our check. Against 9 measured levels in insulators, which are less surely assigned, HSE06 gave a value for 7, and was 0.54 eV off on average (8% of the insulator's calculated gap), mostly too low. That missed our marks, but beat predicting no change between like cases. Against 36 measured valence offsets at insulators, HSE06 was 0.73 eV off on average (36% of their size), mostly too low. That missed our marks, but beat predicting no change between like cases. HSE06's isotropic hyperfine couplings were a median of 22% from 9 measured ones. That missed our marks, but beat predicting no change between like cases. For SiO₂ on Si(111), the HSE06 barrier for holes from Si into amorphous SiO₂, as a mean over its interfaces, is 0.90 eV (20%) under the median of 4 laboratories' measurements. For SiO₂ on Si(111), the HSE06 barrier for electrons from the valence edge of Si into amorphous SiO₂, as a mean over its interfaces, is 0.34 eV (8%) under the median of 2 laboratories' measurements."], "members": [{"member": "a dangling bond on O, backed by one Si, at H153, 4.2 Å into the amorphous SiO₂ from interface 1, Si(111) under SiO₂", "note": "Bare: In HSE06's charge +1 and 0 every held start rebonded, so that the defect left the site at which it was made, or spread into the glass. A level to a charge that stayed includes that rearrangement, which needn't be undone when the carrier returns. Bare: In r²SCAN charge −1 lies 1.34 eV lower, by its relaxation alone, once the defect has moved to a site nearby, which isn't counted here. Bare: In HSE06's charge +1 and 0 the defect's rebonding has left Si135 short of a bond, about 5 Å away and 1.1 Å into the Si from interface 1, Si(111) under SiO₂. In charge 0 an unpaired electron is centred there. A carrier on such an atom counts as staying at the defect, but the place given and the model of the images don't follow it there. ", "HSE06": 2.73, "HISS": 2.7, "r²SCAN": 2.64}, {"member": "a dangling bond on Si, backed by three O, at H151, 4.8 Å into the amorphous SiO₂ from interface 2, Si(111) under SiO₂", "HSE06": 4.27, "HISS": 4.34, "r²SCAN": 4.29}, {"member": "a dangling bond on Si, backed by two O and one Si, at H147, 1.4 Å into the amorphous SiO₂ from interface 1, Si(111) under SiO₂", "note": "At mid-gap HSE06 has the charge +1 when bare, and 0 with the passivant.", "HSE06": 3.74, "HISS": 3.8, "r²SCAN": 3.84}], "agreement": {"margin": 0.05, "all methods": {"on_each_member's_sign": {"agree": 3, "disagree": 0}, "on_each_pair's_order": {"agree": 3, "disagree": 0}}, "HISS against HSE06": {"on_each_member's_sign": {"agree": 3, "disagree": 0}, "on_each_pair's_order": {"agree": 3, "disagree": 0}, "mean_difference": 0.0333, "mean_absolute_difference_as_percent_of_the_mean_size": 1.5, "mean_absolute_difference_in_changes_between_members_as_percent_of_their_mean_size": 6.5}, "r²SCAN against HSE06": {"on_each_member's_sign": {"agree": 3, "disagree": 0}, "on_each_pair's_order": {"agree": 3, "disagree": 0}, "mean_difference": 0.01, "mean_absolute_difference_as_percent_of_the_mean_size": 2.0, "mean_absolute_difference_in_changes_between_members_as_percent_of_their_mean_size": 12.3}}}, {"quantity": "the energy that passivation takes up, in eV, with atoms exchanged with their elements and the Fermi level at mid-gap in Si", "methods_and_checks": ["Plane-wave PAW DFT, with waves that fade out about a cutoff of 510 eV and end at 561, the one k-point (¼, ¼, ¼) and 0.01 eV of Gaussian smearing. The meta-GGA r²SCAN and the screened hybrid HSE06 each relaxed all the atoms, at a fixed lattice. The learned potential PET-MAD proposed the forms. Each defect is in its lowest held charge, and a group such as OH is whole unless a note says otherwise. A layer's band edges are calculated apart, in the same functional on a k-mesh, and lined up by the potential at its inner atoms. They are the bulk material's, and lack a thin layer's confinement, though a monolayer's are those of the lone sheet. A crystal's have r²SCAN's shift from spin–orbit coupling, which nothing else has, and a glass's lie in the tails of its bands. Against 10 measured activation energies of H₂'s reaction with dangling bonds and of the H's loss, with zero-point terms, HSE06 was 0.35 eV off on average (16% of their size). That missed our marks, but beat predicting no change between like cases. The others' mean misses were: HISS 0.36 eV (17%), r²SCAN 0.39 eV (18%). At the Si and Ge of a channel, its barriers counted from H₂ in the gas were on average 0.33 eV too low (21%), and its energies to free an H atom 0.48 eV too high (18%). Some of the measured barriers count from H₂ dissolved in the oxide, which could move that first error by 0.1 eV (6%) either way. Those are all in Si, SiGe, SiC or SiO₂, and no other material's, passivant's or step's energy was checked. r²SCAN's anharmonic X–H stretches were on average 2.6% from 12 measured ones, some of them on free surfaces. That failed our check, as it did no better between like cases than predicting no change. Against 10 measured levels of dangling bonds at Si and SiC under SiO₂, HSE06 was 0.58 eV off on average (28% of the gap). That failed our check, as it did no better between like cases than predicting no change. On Si its +1/0 levels were on average 0.31 eV too low (28%), and its 0/−1 levels 0.13 eV too high (12%). On SiC those of a C adatom over a second-layer C, which may not be the measured centre, were 2.01 eV too high (62%). Against 46 measured levels of main-group defects in bulk crystals, placed in the middle of such stacks' channels, HSE06 gave a value for 43, and was 0.13 eV off on average (7% of the gap). That missed our marks, but beat predicting no change between like cases. Against 24 measured levels of transition metals placed likewise, HSE06 was 0.18 eV off on average (13% of the gap). That passed our check. Against 9 measured levels in insulators, which are less surely assigned, HSE06 gave a value for 7, and was 0.54 eV off on average (8% of the insulator's calculated gap), mostly too low. That missed our marks, but beat predicting no change between like cases. Against 36 measured valence offsets at insulators, HSE06 was 0.73 eV off on average (36% of their size), mostly too low. That missed our marks, but beat predicting no change between like cases. HSE06's isotropic hyperfine couplings were a median of 22% from 9 measured ones. That missed our marks, but beat predicting no change between like cases. For SiO₂ on Si(111), the HSE06 barrier for holes from Si into amorphous SiO₂, as a mean over its interfaces, is 0.90 eV (20%) under the median of 4 laboratories' measurements. For SiO₂ on Si(111), the HSE06 barrier for electrons from the valence edge of Si into amorphous SiO₂, as a mean over its interfaces, is 0.34 eV (8%) under the median of 2 laboratories' measurements."], "members": [{"member": "a dangling bond on O, backed by one Si, at H153, 4.2 Å into the amorphous SiO₂ from interface 1, Si(111) under SiO₂", "note": "Bare: In HSE06's charge +1 and 0 every held start rebonded, so that the defect left the site at which it was made, or spread into the glass. A level to a charge that stayed includes that rearrangement, which needn't be undone when the carrier returns. Bare: In r²SCAN charge −1 lies 1.34 eV lower, by its relaxation alone, once the defect has moved to a site nearby, which isn't counted here. Bare: In HSE06's charge +1 and 0 the defect's rebonding has left Si135 short of a bond, about 5 Å away and 1.1 Å into the Si from interface 1, Si(111) under SiO₂. In charge 0 an unpaired electron is centred there. A carrier on such an atom counts as staying at the defect, but the place given and the model of the images don't follow it there. ", "HSE06": -0.47, "HISS": -0.44, "r²SCAN": -0.3}, {"member": "a dangling bond on Si, backed by three O, at H151, 4.8 Å into the amorphous SiO₂ from interface 2, Si(111) under SiO₂", "HSE06": -2.0, "HISS": -2.08, "r²SCAN": -1.95}, {"member": "a dangling bond on Si, backed by two O and one Si, at H147, 1.4 Å into the amorphous SiO₂ from interface 1, Si(111) under SiO₂", "note": "At mid-gap HSE06 has the charge +1 when bare, and 0 with the passivant.", "HSE06": -1.47, "HISS": -1.53, "r²SCAN": -1.5}], "agreement": {"margin": 0.05, "all methods": {"on_each_member's_sign": {"agree": 3, "disagree": 0}, "on_each_pair's_order": {"agree": 3, "disagree": 0}}, "HISS against HSE06": {"on_each_member's_sign": {"agree": 3, "disagree": 0}, "on_each_pair's_order": {"agree": 3, "disagree": 0}, "mean_difference": -0.0367, "mean_absolute_difference_as_percent_of_the_mean_size": 4.3, "mean_absolute_difference_in_changes_between_members_as_percent_of_their_mean_size": 7.2}, "r²SCAN against HSE06": {"on_each_member's_sign": {"agree": 3, "disagree": 0}, "on_each_pair's_order": {"agree": 3, "disagree": 0}, "mean_difference": 0.0633, "mean_absolute_difference_as_percent_of_the_mean_size": 6.3, "mean_absolute_difference_in_changes_between_members_as_percent_of_their_mean_size": 13.1}}}]}